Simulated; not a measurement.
{"property": "adsorption energy", "adsorbate": "OH", "adsorbate_name": "hydroxyl radical", "adsorbate_formula": "HO", "surface": "bare θ-TaN(0001), ending in Ta", "series": ["Adsorption of OHx on bare θ-TaN(0001), ending in Ta, changing the number of H", "Adsorption of the radicals CH3, NH2, OH and F on bare θ-TaN(0001), ending in Ta, changing the element", "Adsorption of OH on the bare close-packed faces of TiN, TaN and WC, changing the compound"], "definition": "The energy of the slab with one adsorbate, less those of the relaxed clean slab and the free adsorbate, so that a negative one means binding. It has no zero-point, thermal or spin–orbit term.", "method": "Plane-wave PAW DFT in our DFT code, with a dipole correction and Gaussian smearing of 0.2 eV, extrapolated to none. r²SCAN+rVV10 relaxed the slabs at a cutoff of 570 eV with a shifted 2×2 mesh, and their energies are single points with a shifted 3×3 mesh. rev-vdW-DF2, vdW-DF2 and RPBE each relaxed the lowest structure and its references again, with no search of its own (so a looser form may be lower in it) and with the slab scaled to its own lattice, at 510 eV (570 for vdW-DF2). VASP 6.6.1 repeated the main single points at 600 eV, from two starts of the spins and with a free moment. Its slabs had real-space projectors, and each of their starts began with a rough run in RPBE. The free adsorbate is in a box, at Γ with 0.01 eV of smearing. Our DFT code's cutoffs are the middle of a smooth edge, and its single points have its search for lower electronic states. The slab's runs have no spin, and that with the adsorbate was tested for a magnetic state.", "slab": "The slab was cut from the bulk crystal, with 7 atomic layers, and Ta outermost on both sides. The lowest 3 are held at the bulk's places. Its cell has 48 Ta and 36 N, and one adsorbate on one side, which is 1.12 per nm².", "search": "The learned potential PET-MAD with D3 and another learned potential proposed poses from 208 starts and 24 further moves. DFT took a few steps in 11 trials, and went on to relax 5. The search was for the whole molecule, and didn't look for its reactions, whose products may lie much lower. Starts were put in contact, so a barrier may lie between the gas and a structure here.", "known_errors": "Against 5 measured energies of small molecules on RuO₂, IrO₂ and TiN, r²SCAN+rVV10 failed our check. It missed them by 0.47 eV on average (41% of their mean), mostly binding too strongly. The other methods' errors in the energies were 31% in rev-vdW-DF2, 17% in vdW-DF2 and 36% in RPBE. Against the RPA on its own structures, on Cu, Ru, Mo and TiN, r²SCAN+rVV10 bound molecules more strongly by 0.42 eV on average (44%, in 38 cases), and atoms and radicals by 0.45 eV (12%, in 17). rev-vdW-DF2 did so by 21% and 13%. In 70 random cases, two searches that were at least as thorough as this one differed by over 0.05 eV in five (by up to 1.2 eV, or about 50%), and in a sixth only one of them found a minimum with the molecule whole. So a lower structure is missed in a few per cent or more. In 25 cases, 1.3 to 2 times the area moved the energy by 0.02 eV on average (1%), and 0.19 at most. On ten metallic faces two more held layers moved CO's and O's energies by 0.06 eV on average (2%), and by 0.13 at most.", "notes": ["θ-TaN has the structure of WC, and isn't the usual hexagonal phase, ε. Barrier films are mostly cubic or amorphous.", "The energies here count from a higher, metastable form."], "adsorption_energy_eV": {"r²SCAN+rVV10": -5.7, "rev-vdW-DF2": -5.57, "vdW-DF2": -5.11, "RPBE": -4.87, "r²SCAN+rVV10 in VASP": -5.7}, "agreement": "The 4 functionals agree on the sign. They span 0.83 eV, or 15% of r²SCAN+rVV10's value.", "lower_product_from_another_start": {"about": "So in r²SCAN+rVV10 the whole adsorbate is at best metastable. The barrier to this wasn't calculated and may be high, and other products may lie lower.", "binding": "It is split into O (bonded to the surface's Ta) and H (bonded to the surface's Ta). Within the adsorbate 1 O–H bond opened.", "energy_from_the_same_zero_eV": {"r²SCAN+rVV10": -7.56, "rev-vdW-DF2": -7.33, "vdW-DF2": -6.88, "RPBE": -6.62}}, "in_r²SCAN+rVV10": {"geometry": {"about": "A bond here is a distance within 0.4 Å of the sum of two covalent radii, or 0.3 Å with H.", "binding": "Its O is bonded to 3 Ta of the surface, in a hollow with an atom of the next layer beneath it.", "bonds_to_the_surface": {"adsorbate O to surface Ta (which had 3 N among its neighbours)": {"ang": [2.16, 2.19, 2.19], "bond_index_ICOBI": [0.41, 0.39, 0.39]}}, "height_of_its_lowest_O_over_the_outermost_Ta_ang": 1.32, "its_most_changed_bonds_free_and_adsorbed_ang": {"O–H": [[0.973, 0.964]]}, "largest_move_in_the_slab_but_for_H_ang": {"Ta": 0.04}, "shortest_distance_to_its_periodic_images_ang": 10.15}, "parts_of_the_energy_eV": {"straining_the_slab": 0.07, "straining_the_adsorbate": 0.01, "joining_the_two_in_those_shapes": -5.78}, "rVV10's_term_within_the_whole_eV": -0.15, "bader_charges_e": {"net_on_the_adsorbate's_atoms": -0.7, "at_its_closest_bonds_before_and_after": {"adsorbate O": [-0.56, -1.34], "surface Ta (which had 3 N among its neighbours)": [0.79, 1.02]}}, "dipole_of_the_free_adsorbate_debye": 1.64, "work_function_clean_and_covered_eV": [5.23, 4.63], "d_band_centre_of_the_clean_site_from_the_fermi_level_eV": {"Ta": 1.42}, "moments_muB": {"free_adsorbate": 1.0, "clean_slab": 0.0, "slab_with_the_adsorbate": 0.0, "of_which_on_the_adsorbate_by_hirshfeld": 0.0}, "vibrations": {"about": "Harmonic and unscaled. The slab is fixed. Modes against the surface are rough, and those under 100 cm⁻¹ aren't listed.", "free_per_cm": [3716], "adsorbed_per_cm": [3785, 595, 587, 476, 300, 273], "change_of_zero_point_energy_on_adsorption_eV": 0.14}, "structure": {"about": "In Å, from the slab's nearest atom, with z along the outward normal.", "cell_ang": [[10.15, 0.0, 0.0], [-5.075, 8.79, 0.0], [0.0, 0.0, 26.0]], "adsorbate": ["O 0.85 1.48 1.32", "H 0.85 1.48 2.29"], "nearest_atoms_of_the_slab": ["Ta 0.00 0.00 0.00", "Ta 0.00 3.00 0.00", "Ta 2.60 1.50 0.00", "N 0.86 1.50 -1.43", "Ta 2.57 -1.46 0.00", "Ta -2.55 1.50 0.00", "Ta 2.57 4.45 0.00", "N 0.86 -1.44 -1.46", "N -1.68 0.03 -1.46", "N 3.41 0.04 -1.46"]}}, "as_the_other_functionals_relaxed_it": {"rev-vdW-DF2": {"lattice_longer_by_percent": 0.3, "bond_from_its_O_to_Ta_ang": 2.17}, "vdW-DF2": {"lattice_longer_by_percent": 2.7, "bond_from_its_O_to_Ta_ang": 2.23}, "RPBE": {"lattice_longer_by_percent": 1.2, "bond_from_its_O_to_Ta_ang": 2.2}}, "orbital_levels_from_the_vacuum_eV": {"about": "An empty level within 1.2 eV of the vacuum is left out.", "r²SCAN+rVV10": {"free_adsorbate": {"highest_filled": -7.69, "lowest_empty": -5.34}}}, "runs_below": "They are those on the slab with its adsorbate, and any that ran out of memory. The references' had like inputs, and are left out with their warnings. The first steps were stopped after six on purpose, which our DFT code can call a failure.", "run_times": ["relaxations with a learned potential, and not DFT (86 atoms): 19 s on one shared H100.", "search for poses with the learned potential PET-MAD-S 1.6.0 and D3 (86 atoms): 716 s on 16 vCPUs (AMD EPYC).", "r²SCAN+rVV10 first steps from several poses in our DFT code, 4 runs (86 atoms): 151 to 675 s each on 8 vCPUs (AMD EPYC).", "r²SCAN+rVV10 relaxation in our DFT code, 3 runs (86 atoms): 117 to 222 s each on 8 vCPUs (AMD EPYC).", "r²SCAN+rVV10 forces at displaced structures, for vibrations, in our DFT code (86 atoms): 654 s on 8 vCPUs (AMD EPYC).", "r²SCAN+rVV10 single point in our DFT code (86 atoms): 3,631 s on 16 vCPUs (AMD EPYC).", "r²SCAN+rVV10 single point in our DFT code (86 atoms): 352 s on 8 vCPUs (AMD EPYC).", "run in our DFT code that needed more memory: 405 s on 8 vCPUs (AMD EPYC).", "rev-vdW-DF2 relaxation in our DFT code, 2 runs (86 atoms): 76 to 116 s each on 8 vCPUs (AMD EPYC).", "rev-vdW-DF2 single point in our DFT code, 2 runs (86 atoms): 88 to 96 s each on 8 vCPUs (AMD EPYC).", "vdW-DF2 relaxation in our DFT code, 2 runs (86 atoms): 108 to 113 s each on 8 vCPUs (AMD EPYC).", "vdW-DF2 single point in our DFT code, 2 runs (86 atoms): 105 to 108 s each on 8 vCPUs (AMD EPYC).", "RPBE relaxation in our DFT code, 2 runs (86 atoms): 71 to 84 s each on 8 vCPUs (AMD EPYC).", "RPBE single point in our DFT code, 2 runs (86 atoms): 84 to 93 s each on 8 vCPUs (AMD EPYC)."]}